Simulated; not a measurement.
{"kind": "a ferroelectric domain wall in a random alloy", "material": "Zr₀.₈₇₅Ti₀.₁₂₅O₂", "phase": "the polar orthorhombic phase (Pca2₁), with its long axis a, its polar and spacer layers of oxygen stacked along b, and its polar axis c. Its non-polar parent is taken as the cubic fluorite", "condition": "on its own relaxed lattice", "wall": "180° wall on (010), with the tetragonal pattern kept and the polar layers in register", "domains": "B is A under the operation (−a,b,−c) about a cation's site of the cubic fluorite. The tetragonal pattern is the oxygen columns' alternating shift along a.", "route": "As the wall moves, each oxygen stays within its own tetrahedron of cations.", "method": "Plane-wave PAW DFT at 0 K, with no applied field and no zero-point energy, in the DFT code, whose builds are named with the runs below. The main method is r²SCAN+rVV10, on whose forces the structures were relaxed. The periodic cell has 216 sites and two walls, and is 45 Å long. It holds one random arrangement (number 1), with the guests spread evenly over the planes, and its lattice is the single domain's, relaxed in the host's shape. The wall's energy is the mean of four walls, from two cells in which the domains have changed places, so that the alloy's local preference for either domain cancels. One wall was then put at four places, 5.0 Å apart, which climbing elastic bands join. The learned potential PET-MAD proposed starts and steps. It relaxed 6 shaken copies of each single domain, 11 of each place of the wall and several starting paths for each band, and DFT tried the lowest. A copy of a single domain in which a row had reversed wasn't counted, though in a rich alloy one can be lower. The values in r²SCAN, PBEsol, LDA and HSE06 are single points on the main method's structures, stretched as each one's lattice of the pure host is, which tend to agree better than separate relaxations would. At this wall the LDA can favour the form halfway through a step, where it usually has no point. So its barriers, which count from a band's ends, can lie far under its highest climbs, as they did by 21 to 69% in three alloys that are rich in Zr. In a rich alloy the pure host's stretch leaves the other methods under stress. The DFT code's energies are on a shifted 2×2×1 k-mesh, at a cutoff of 540 eV (510 in HSE06). Its search for lower electronic states was on for each of those points, which were closed shells, without spin.", "numerical_checks": "One arrangement in a small cell is only a sample. Along one series of AlScN the wall's energy strayed from a smooth trend by up to about 20%. Barriers hold only for the cell that is named, since in AlN eight lone defects' effects on one changed by 100% of their mean size, on average, in a cell of twice the area.", "series": ["The 180° wall on (010), with the tetragonal pattern kept and the polar layers in register, moving so that each oxygen stays within its own tetrahedron of cations, in ZrO₂ alloyed with Ti, in arrangement 1, changing the share of its Zr that is replaced", "The 180° wall on (010), with the tetragonal pattern kept and the polar layers in register, moving so that each oxygen stays within its own tetrahedron of cations, in ZrO₂ with about 12% of its Zr replaced, in arrangement 1, changing the guests"], "lab_check": "No measured wall energy, barrier or binding energy was found for HfO₂ or ZrO₂, so these values are unchecked. Of the first twelve 180° walls calculated in Hf₀.₅Zr₀.₅O₂, the main method's lowest is the one that is locally Pbca, which is the one that has been imaged (PMC8814215). That is a weak test, since earlier calculations agree. A preprint's line scans find more La at two of HfO₂'s walls than in the domains (arXiv:2603.15041), and our mark, set beforehand, was that La paired with a vacancy binds by over 0.05 eV at more than half of the walls. It does so at four of the six that were calculated, one of them by only 0.07 eV, and the other two give no binding, since the vacancy hops. That too is weak, as it tests only a sign, and our rule for telling a hop was settled after those runs.", "doubts": ["Some of these results are doubtful; see the notes after them."], "wall_energy_mJ_per_m2": {"r²SCAN+rVV10": 207, "r²SCAN": 176, "PBEsol": 213, "LDA": 249, "HSE06": 162}, "agreement": "The methods agree on the sign of the wall's energy, and span 35% of the largest value.", "frame": "The wall lies in the xy plane, with the domain A above it and B below, and a step moves it upwards, so that B grows. From the non-polar parent, A's cations are shifted against its anions towards +x, and B's towards −x, and at a 90° wall both towards +z as well. A row is a line of atoms along x.", "steps": [{"band": 1, "cations_beside_the_oxygens_that_move": {"Zr": 7, "Ti": 1}, "barrier_upwards_and_downwards_eV": {"r²SCAN+rVV10": [0.115, 0.047], "r²SCAN": [0.1, 0.045], "PBEsol": [0.111, 0.059], "LDA": [0.138, 0.052], "HSE06": [0.098, 0.052]}}, {"band": 2, "cations_beside_the_oxygens_that_move": {"Zr": 14, "Ti": 2}, "barrier_upwards_and_downwards_eV": {"r²SCAN+rVV10": [0.111, 0.091], "r²SCAN": [0.103, 0.078], "PBEsol": [0.123, 0.087], "LDA": [0.125, 0.11], "HSE06": [0.109, 0.075]}}], "in_r²SCAN+rVV10": {"lattice_Å": {"a": 5.256, "b": 5.019, "c": 5.051}, "shift_between_the_domains_as_a_share_of_the_pure_host's": 0.956, "wall's_area_in_the_cell_Å2": 53.1, "pure_host's_wall_energy_mJ_per_m2": 308, "bonds_and_charges": {"about": "An ion's neighbours are the counter-ions within 1.27 times the mean of its three shortest bonds.", "in_a_single_domain": {"O": {"least_and_most_Bader_charge": [-1.36, -1.24]}, "Zr": {"ions_by_number_of_neighbours": {"7": 63}, "shortest_mean_longest_bond_Å": [2.007, 2.158, 2.363], "least_and_most_Bader_charge": [2.68, 2.7]}, "Ti": {"ions_by_number_of_neighbours": {"6": 1, "7": 8}, "shortest_mean_longest_bond_Å": [1.846, 2.075, 2.441], "least_and_most_Bader_charge": [2.35, 2.36]}}, "within_2.9_Å_of_the_walls": {"O": {"least_and_most_Bader_charge": [-1.37, -1.24]}, "Zr": {"ions_by_number_of_neighbours": {"7": 11, "8": 3}, "shortest_mean_longest_bond_Å": [1.995, 2.188, 2.533], "least_and_most_Bader_charge": [2.67, 2.71]}, "Ti": {"ions_by_number_of_neighbours": {"6": 2}, "shortest_mean_longest_bond_Å": [1.851, 2.018, 2.385], "least_and_most_Bader_charge": [2.35, 2.36]}}}}, "gap_on_the_k-mesh,_which_misses_Γ,_in_a_single_domain_and_with_the_walls_eV": {"r²SCAN+rVV10": [3.38, 3.41], "HSE06": [4.65, 4.68]}, "structure_in_r²SCAN+rVV10": {"about": "The atoms within 2.9 Å of the plane where the domains were joined, in Å.", "cell": [[5.051, 5.256, 0.0], [-5.051, 5.256, 0.0], [0.415, -0.21, 45.404]], "atoms": ["O 1.158 1.594 -2.476", "O -1.354 6.086 -2.312", "O 0.904 4.286 -2.402", "O 3.521 3.502 -2.555", "O 1.110 6.832 -2.374", "O -1.353 0.941 -2.519", "O -4.083 4.257 -2.648", "O -1.652 3.458 -2.748", "Zr -0.024 0.014 -1.212", "Zr 2.503 2.470 -1.171", "Ti 0.001 5.359 -1.191", "Zr -2.527 2.513 -1.224", "O 1.182 1.050 0.112", "O -1.351 6.731 0.215", "O 1.354 3.626 0.050", "O 3.818 4.121 0.017", "O 1.142 6.291 0.088", "O -1.343 1.465 0.093", "O -3.756 3.681 -0.078", "O -1.158 4.167 -0.187", "Zr -0.002 2.687 1.244", "Zr -2.497 5.107 1.205", "Zr -0.024 7.982 1.253", "Zr 2.453 5.106 1.254", "O 0.922 1.890 2.882", "O -1.744 5.998 2.888", "O 0.716 4.498 2.251", "O 3.274 3.313 2.434", "O 0.897 7.077 2.809", "O -1.622 0.751 2.805", "O -4.264 4.487 2.237", "O -1.746 3.359 2.209"]}, "notes_on_the_results": {"doubts": ["As those two cells relaxed, 1 of their 36 rows moved by over a third of a reversal, so the walls aren't all flat.", "From 1 of its four places the wall slid to another, or rows away from it reversed, so no mean barrier is given."]}, "run_times": ["r²SCAN+rVV10 relaxation of the unit cell, with starts or steps proposed by the learned potential PET-MAD, and its Berry phases (12 atoms): 42 s on 8 vCPUs (AMD EPYC).", "r²SCAN+rVV10 relaxations and elastic bands of a clean wall in the DFT code, with starts or steps proposed by the learned potential PET-MAD and a rough term for long-range fields (108 atoms): 2,307 s on 16 vCPUs (AMD EPYC).", "r²SCAN+rVV10 single points, with a search for lower electronic states, 2 runs (108 to 216 atoms): 869 to 2,055 s each on 16 vCPUs (AMD EPYC).", "r²SCAN+rVV10 relaxations of the alloy's two single domains, in the DFT code, with starts or steps proposed by the learned potential PET-MAD (216 atoms): 531 s on 16 vCPUs (AMD EPYC).", "r²SCAN+rVV10 relaxations of the alloy with the wall at one place, in the DFT code, with starts or steps proposed by the learned potential PET-MAD, 5 runs (216 atoms): 361 to 976 s each on 16 vCPUs (AMD EPYC, Intel Xeon).", "r²SCAN+rVV10 elastic bands of one step of the wall, in the DFT code, with starts or steps proposed by the learned potential PET-MAD, 2 runs (216 atoms): 1,647 to 3,942 s each on 16 vCPUs (AMD EPYC).", "r²SCAN relaxation of the unit cell, with starts or steps proposed by the learned potential PET-MAD, and its Berry phases (12 atoms): 49 s on 8 vCPUs (AMD EPYC).", "r²SCAN single points, with a search for lower electronic states (216 atoms): 2,056 s on 16 vCPUs (Intel Xeon).", "PBEsol relaxation of the unit cell, with starts or steps proposed by the learned potential PET-MAD, and its Berry phases (12 atoms): 51 s on 8 vCPUs (AMD EPYC).", "PBEsol single points, with a search for lower electronic states (216 atoms): 684 s on 16 vCPUs (AMD EPYC).", "LDA relaxation of the unit cell, with starts or steps proposed by the learned potential PET-MAD, and its Berry phases (12 atoms): 42 s on 8 vCPUs (AMD EPYC).", "LDA single points, with a search for lower electronic states (216 atoms): 419 s on 16 vCPUs (Intel Xeon).", "HSE06 relaxation of the unit cell, with starts or steps proposed by the learned potential PET-MAD (12 atoms): 51 s on 8 vCPUs (AMD EPYC).", "HSE06 single points, with a search for lower electronic states (216 atoms): 190 s on one H100."]}